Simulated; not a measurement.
{"formula": "Cr2MoO6", "space_group": "P4_2/mnm", "property": "relaxed structure and formation energy", "method": {"name": "r²SCAN+U (U = 1 eV on Cr and 2.7 eV on Mo)", "program": "dft", "known_error": "On oxides and halides with a U in our tests, it missed measured formation enthalpies by 0.03 eV per atom and volumes by 1% on average. Its competing phases and elements may have used any of our builds. Put on one zero, their energies agreed within 0.13 meV per atom in nine of ten, but about one magnetic run in fifty ended in another state."}, "notes": ["A learned potential took the relaxation's first steps, and DFT finished it. No distortion of lower symmetry was looked for, except any that an order of spins or orbitals brings, so the crystal may be unstable against one.", "The hull is built from a list of measured and predicted phases of these elements, in the same method. Most of those were relaxed by a learned potential and then loosely by DFT, which in a few left the potential's cell as it was.", "The energies of the metals with a U, and of O₂, F₂ and Cl₂, each have a shift that is fitted to measured formation enthalpies.", "A label such as O1 counts that element's sites, in the structure's order.", "The formation energy is relative to Cr's fitted energy, Mo's fitted energy and O₂'s fitted energy.", "Our list of phases has no other structure of this formula, so none was compared.", "In our tests on oxides, the gap in r²SCAN with a U missed measured ones by 0.5 eV on average, and was about as often too wide as too narrow.", "r²SCAN+U can choose the wrong magnetic order, or give one to a crystal that really has none."], "values": {"formation_energy_eV_per_atom": -2.166, "energy_above_hull_meV_per_atom": 12, "band_gap_eV": 1.14, "gap_is_direct": false, "least_direct_gap_eV": 1.37, "density_g_per_cm3": 5.29, "volume_Å3_per_atom": 10.32, "magnetic_order": "antiferromagnetic", "kind_of_order_is_decided_in_this_method": true, "net_moment_μB_per_formula_unit": 0.0, "dimensions_of_bonding": 3, "is_polar": false, "nearest_neighbours_Å": {"Mo–O": 1.9, "Cr–O": 1.95}, "neighbours": {"Cr": "6 O (2 at 1.95, 2 at 1.97 and 2 at 2.00 Å) [CrO₆ octahedron, angles 79 to 99°]", "Mo": "6 O (4 at 1.90 and 2 at 1.94 Å) [MoO₆ octahedron, angles 84 to 96°]", "O1": "1 Mo at 1.94 Å and 2 Cr at 1.95 Å", "O2": "1 Mo at 1.90 Å and 2 Cr at 1.97 and 2.00 Å"}, "shortest_distances_of_other_pairs_Å": {"Cr–Cr": 2.92, "Cr–Mo": 2.97}, "lowest_mixture_of_other_formulas": [{"formula": "Cr2Mo3O12", "space_group": "Pbcn", "share_of_atoms": 0.63, "formation_energy_eV_per_atom": -2.062, "structure_is_from": "the Materials Project"}, {"formula": "Cr2O3", "space_group": "R-3c", "share_of_atoms": 0.37, "formation_energy_eV_per_atom": -2.375, "structure_is_from": "the Materials Project"}], "energy_above_that_mixture_meV_per_atom": 12}, "structure": {"cell": {"a": 4.582, "c": 8.852}, "sites": [["Cr", "4e", 0, 0, 0.3351], ["Mo", "2a", 0, 0, 0], ["O", "4f", 0.3001, 0.3001, 0], ["O", "8j", 0.3045, 0.3045, 0.3397]], "relaxed_in": "r²SCAN+U (U = 1 eV on Cr and 2.7 eV on Mo)", "before_relaxation": {"source": "a guess, made by putting other elements into another crystal's structure, and relaxing or resizing it with learned potentials", "space_group": "P4_2/mnm", "cell": {"a": 4.564, "c": 8.844}, "sites": [["Cr", "4e", 0, 0, 0.3344], ["Mo", "2a", 0, 0, 0], ["O", "4f", 0.3023, 0.3023, 0], ["O", "8j", 0.3028, 0.3028, 0.3391]]}}, "notes_on_the_results": {"notes": ["Through its 6 O, Cr shares edges with 1 Cr and 1 Mo, and corners with 4 Cr (Cr–O–Cr 128°) and 4 Mo. Through its 6 O, Mo shares edges with 2 Cr, and corners with 8 Cr.", "The relaxed crystal is itself among the listed phases, one built by analogy with a form of Cr₂WO₆.", "Occupations of the d shells' natural orbitals, out of 1 for each spin, with U = 1 eV on Cr and 2.7 eV on Mo: Cr, majority 0.98, 0.97, 0.95, 0.32, 0.30 and minority 0.25, 0.23, 0.10, 0.09, 0.08; Mo, 0.41 × 3, 0.40, 0.29 in both spins.", "The band gap is indirect, from a point near k = (0.21, 0.21, 0.5) to Γ. The least direct gap lies at a point near k = (0.25, 0.25, 0). Here k is in the reciprocal axes of the conventional cell."]}, "run_times": {"relaxation_and_ground_state": ["The learned potential PET-OMat, first guess at the structure, which DFT may not use (18 atoms): 13 s on 4 vCPUs (AMD EPYC).", "r²SCAN+U single point, 11 runs: from 9 s (18 atoms, 64 k-points, light settings) to 40 s (36 atoms, 32 k-points, spin-polarised, light settings) on 4 vCPUs (AMD EPYC), summing to 3.8 min.", "r²SCAN+U single point, 9 runs (spin-polarised): from 7 s to 16 s (both of those: 36 atoms, 32 k-points, light settings) on 16 vCPUs (AMD EPYC), summing to 1.7 min.", "r²SCAN+U relaxation, 2 runs (18 atoms, spin-polarised): 13 s (100 k-points, 7 steps) and 14 s (75 k-points, 5 steps) on 16 vCPUs (AMD EPYC).", "r²SCAN+U single point with band energies, 3 runs (18 atoms, 192 k-points, spin-polarised): from 15 s (bands at 7 k-points) to 24 s (bands at 59 k-points) on 16 vCPUs (AMD EPYC), summing to 55 s.", "Together these used 66 vCPU-minutes."]}}